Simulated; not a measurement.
{"step": "Ir(CH2CHCH2)(CO)2* → Ir(CH2CHCH2)(CO)* + CO*", "face": "IrAl(110)", "about": "Part of a network of reactions for the thermal atomic layer deposition of IrAl on itself. The slab was cut from the crystal at rev-vdW-DF2's lattice (a = 3.006 Å), and is 6.5 Å thick, with its lowest 50% of atoms held and Al and Ir outermost. In rev-vdW-DF2 it had the lowest surface energy, by only 1 to 3%, of 8 endings of 5 low-index faces that aren't polar, each in its smallest cell, at chemical potentials midway between those of the film's equilibria with its two neighbouring solids. In rev-vdW-DF2's tests of this slab with Cl, CO and an adatom, a finer k-mesh than the energies' moved an energy of adsorption by up to 0.04 eV (2.2%), a wider cell (where the site was the same) by 0.02 eV (1.0%), and more held layers by 0.08 eV (4.1%), where the percentages are of those energies' mean size.", "method": "Plane-wave PAW DFT in our DFT code. rev-vdW-DF2 made the structures and vibrations, from starts that learned potentials proposed, and r²SCAN+rVV10, optB88-vdW and RPBE are single points on those structures. optB88-vdW is close kin to rev-vdW-DF2, so their agreement shows little, and RPBE has no dispersion, so it binds large fragments too weakly. A star marks what is adsorbed. Each fragment is alone in its cell on a clean face, where a film that grows is crowded and rough. Energies are electronic, with no zero-point energy unless they say so. The slab is Al32Ir32, with its lowest 32 atoms held, in a cell of 1.02 nm² by 25 Å, with a dipole correction. Its k-mesh is 2×2 shifted for structures and 3×3 for energies, which are extrapolated from a Gaussian smearing of 0.2 eV. Each energy had a search for lower electronic states. rev-vdW-DF2's also tested for a magnet, and the other methods have spin only where it found one. Wavenumbers are with the slab held still, so by the reduced mass the stretch of a bond to one of its atoms is too low, by up to about half where that atom is much the lighter. Reactants and products are each at their lowest found, and apart, from runs that aren't among those timed here. Atoms count as bonded within 1.22 times the sum of their covalent radii plus 0.1 Å, and hollows of different stacking aren't told apart.", "search": "The learned potential PET-MAD began 18 scans and 40 guesses with the bonds half made, and refined the lowest, which it also tried at 24 other places. Another learned potential climbed from 32 copies of the lowest tops. DFT tried 3 of the lowest paths, and a lower one may exist. Moves between sites and conformers are taken to be faster than the step. One calculator jumped between all these structures, which is the likely cause of any warning on its trajectory's energy.", "known_errors": ["Against 15 barriers of small molecules on Ru, Rh, Ir and NiAl, derived from measurements (three are those of functionals that match molecular beams, one of them RPBE), the mean absolute error was 0.41 eV (46% of the mean size) in rev-vdW-DF2, 0.50 (55%) in r²SCAN+rVV10, 0.35 (39%) in optB88-vdW and 0.16 (18%) in RPBE. On average rev-vdW-DF2 put the 7 from the gas 0.56 eV (77%) too low, the 5 splittings on the surface 0.29 eV (31%) too low and the 3 recombinations 0.28 eV (22%) too high. In rev-vdW-DF2, 29 differences between them of over 0.2 eV (0.87 on average) were 58% off, and 86% had the right sign. So rev-vdW-DF2 missed our pass mark (0.2 eV and 25%, with differences under 50% off and 85% right in sign). RPBE met it. Trends between faces are barely tested. No measured case had a halogen, a precursor or a large ligand, or was on Mo or a silicide.", "In all 26 whole reactions that were checked against tabulated enthalpies (of metal halides, carbonyls and RuO₄), all four methods put the way from the gaseous precursor to the film too far uphill, by a mean 1.6 to 1.9 eV a molecule (47% to 57% of the mean size). Their spread doesn't show this error, and how it's shared among the steps is unknown.", "A random 162 steps were searched again on PET-MAD alone, about three times as hard and from another seed. In rev-vdW-DF2 its top was over 0.1 eV lower (about 14% of a typical barrier) in 24, and that much higher in 11. Only 10 of the lower ones were converged saddles that lead to the products, and those were at most 0.5 eV lower.", "As a test of the program alone, VASP made r²SCAN+rVV10 single points on the same structures for 1099 steps of smaller fragments without spin. Its barriers differed from our DFT code's by a mean 0.004 eV (0.6% of their mean size), and by at most 0.03."], "outcome": "The top is a saddle that was converged on DFT's forces, with a negative curvature along its mode. DFT relaxations from its two sides gave the structures before and after it. Those could stop at 0.05 eV/Å, so either may be a shelf and no true minimum.", "top_above_the_reactants_eV": {"rev-vdW-DF2": 0.27, "r²SCAN+rVV10": 0.26, "optB88-vdW": 0.24, "RPBE": 0.2, "range": "0.07 eV, 29% of their mean size (0.03 eV without RPBE)"}, "reaction_energy_eV": {"rev-vdW-DF2": -0.48, "r²SCAN+rVV10": -0.53, "optB88-vdW": -0.49, "RPBE": -0.58, "range": "0.10 eV, 19% of their mean size (0.05 eV without RPBE)", "signs": "agree"}, "rates": {"about": "By transition-state theory, at kT/h over the highest in free energy of the top and the two sides, with no tunnelling, diffusion or count of equivalent paths. Where two fragments meet, a constant is per site, and is to be multiplied by both coverages. The adsorbate's atoms vibrate harmonically on a rigid slab, with imaginary modes and those under 50 cm⁻¹ raised to that, which understates the entropy of what is loosely bound.", "°C": [200, 300, 400], "forward": {"rev-vdW-DF2_zero_point_change_to_the_top_eV": -0.01, "rev-vdW-DF2_prefactor_over_the_top_at_300_°C_per_s": "5.0e+12", "log10_rate_constant_per_s": {"rev-vdW-DF2": [9.9, 10.4, 10.7], "r²SCAN+rVV10": [10.0, 10.5, 10.8], "optB88-vdW": [10.2, 10.7, 11.0], "RPBE": [10.6, 11.0, 11.3], "range": [0.7, 0.6, 0.6], "range_without_RPBE": [0.3, 0.3, 0.3]}}, "backward": {"rev-vdW-DF2_zero_point_change_to_the_top_eV": 0.0, "rev-vdW-DF2_prefactor_over_the_top_at_300_°C_per_s": "8.9e+11", "log10_rate_constant_per_s": {"rev-vdW-DF2": [4.0, 5.4, 6.3], "r²SCAN+rVV10": [3.5, 5.0, 6.0], "optB88-vdW": [4.1, 5.5, 6.4], "RPBE": [3.6, 5.1, 6.1], "range": [0.6, 0.5, 0.4], "range_without_RPBE": [0.6, 0.5, 0.4]}}}, "in_rev-vdW-DF2": {"apart": {"Ir(CH2CHCH2)(CO)2*": "Ir to 1 Al and 2 Ir; C to 1 Ir (×2)", "Ir(CH2CHCH2)(CO)*": "Ir to 2 Al and 2 Ir; C to 1 Ir", "CO*": "C to 1 Ir"}, "along_the_path": {"before": {"eV_against_the_top_on_the_structures_mesh": -0.28, "parting_Ir1–C12_Å": 2.1, "bonded": "Ir to 1 Al and 2 Ir; C to 1 Ir (×2)"}, "top": {"eV_against_the_top_on_the_structures_mesh": 0.0, "parting_Ir1–C12_Å": 2.84, "bonded": "Ir to 1 Al and 1 Ir; C to 1 Ir (×2)"}, "after": {"eV_against_the_top_on_the_structures_mesh": -0.75, "parting_Ir1–C12_Å": 3.74, "bonded": "Ir to 2 Al and 2 Ir; C to 1 Ir (×2)"}}, "at_the_top": {"bonds_to_the_slab_Å": {"Ir1–Al(s)": [2.42], "Ir1–Ir(s)": [2.69], "C10–Ir(s)": [2.0], "C12–Ir(s)": [1.88]}, "own_bonds_Å": {"Ir1–C2": 2.15, "Ir1–C5": 2.14, "C2–C5": 1.43, "Ir1–C7": 2.18, "C5–C7": 1.42, "Ir1–C10": 2.01, "C10–O11": 1.19, "C12–O13": 1.16}, "bader_charge_e": -0.74, "bader_charges_e": {"Ir1": -0.17, "C2": -0.1, "C5": -0.07, "C7": -0.11, "C10": 0.77, "O11": -1.11, "C12": 0.87, "O13": -1.12}, "work_function_eV": {"clean": 5.22, "with_it": 4.79}, "d_band_centre_of_the_bonded_atoms_when_clean_eV": -1.69, "largest_move_of_a_slab_atom_Å": 0.3, "wavenumbers_cm-1": "41i 60 61 69 78 97 115 130 142 226 350 371 388 414 429 447 451 477 501 532 757 795 898 930 947 973 1000 1186 1205 1375 1445 1467 1770 1942 3018 3025 3060 3108 3114", "structure_Å": "Ir1 0.00 0.00 1.98; C2 0.02 -1.55 3.46; H3 -0.02 -2.59 3.13; H4 -0.75 -1.26 4.18; C5 1.28 -0.88 3.44; H6 2.15 -1.38 3.01; C7 1.30 0.52 3.65; H8 2.22 1.07 3.44; H9 0.62 0.99 4.36; C10 -2.00 0.08 1.90; O11 -2.81 0.08 2.78; C12 0.00 2.84 1.89; O13 -0.08 3.24 2.98; Al(s) 1.10 -0.01 -0.18; Ir(s) -1.74 0.08 -0.08; Ir(s) 0.12 2.50 0.05"}}, "run_times": ["a search for a fragment's poses with the learned potential PET-MAD (77 atoms): 963 s on 16 vCPUs (Intel Xeon).", "a search for a step's saddles with the learned potential PET-MAD (77 atoms): 712 s on 16 vCPUs (AMD EPYC).", "rev-vdW-DF2 search for a saddle and its ends in our DFT code, with the learned potential PET-MAD choosing the steps (77 atoms): 531 s on 16 vCPUs (AMD EPYC).", "rev-vdW-DF2 relaxation of a slab in our DFT code (64 atoms): 18 s on 16 vCPUs (AMD EPYC).", "rev-vdW-DF2 single point on a slab in our DFT code, with a search for lower electronic states, 3 runs (64 to 77 atoms): 13 to 174 s each on 16 vCPUs (AMD EPYC).", "r²SCAN+rVV10 single point on a slab in our DFT code, with a search for lower electronic states, 2 runs (64 to 77 atoms): 79 to 151 s each on 16 vCPUs (AMD EPYC).", "optB88-vdW single point on a slab in our DFT code, with a search for lower electronic states, 2 runs (64 to 77 atoms): 30 to 134 s each on 16 vCPUs (AMD EPYC, Intel Xeon).", "RPBE single point on a slab in our DFT code, with a search for lower electronic states, 2 runs (64 to 77 atoms): 19 to 68 s each on 16 vCPUs (AMD EPYC, Intel Xeon).", "searches for saddles and their ends with a learned potential, and not DFT (77 atoms): 9 s on one shared H100.", "rev-vdW-DF2 force constants of an adsorbate by finite differences in our DFT code, 3 runs (77 atoms): 227 to 305 s each on 16 vCPUs (AMD EPYC)."]}